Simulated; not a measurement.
{"material": "Mo₃Ge on ZnO(10-10)", "family": "contacts to zinc oxide and gallium oxide", "design": {"semiconductor": "ZnO", "face": "(10-10)", "contact": "Mo3Ge"}, "name": "Mo₃Ge on ZnO(10-10)", "semiconductor": "ZnO", "semiconductor_face": "(10-10)", "contact": "Mo3Ge", "contact_structure": "A15", "contact_space_group": "Pm-3n", "spin": "none, so any magnetic order is left out", "terminating_element": null, "segregated_element": null, "method": "Periodic cells of alternating semiconductor and contact, each with two interfaces and its own orientation of the contact, which takes the strain. The learned potential PET-MAD chose each cell's endings and arrangement. Our DFT code then relaxed all but the semiconductor's middle in r²SCAN (PAW, 480 eV). A barrier joins r²SCAN's Fermi level to the bulk's HSE06 band edges through the electrostatic potential in that middle, with spin–orbit coupling in the valence edge. It and the interface energy are means of the cell's two interfaces. The interface energy is against the bulk semiconductor and the strained contact, whose strain energy is the learned potential's, at the chemical potentials given, which are in the middle of any range that is left free, and against the pure element for any added atoms. That with no reservoir has each cell at the potentials that favour it least, of those that the two crystals allow. A relaxation has settled once its forces are under 0.12 eV/Å and the next step promises under 0.03 eV, or once they are under 0.35 eV/Å and two steps have gained under 0.03 eV.", "check_against_measurements": {"summary": "This method failed its comparison with measurements on such contacts. Against published electron barriers of 28 contacts on ZnO and β-Ga₂O₃, it was 0.57 eV off (root mean square), and 0.28 eV too low on average. The difference between two contacts was 0.75 eV off, which is worse than the 0.25 eV of predicting none, as it makes barriers vary with the metal far more than measured ones do. Compounds and interface energies are unchecked. That comparison came before the search was made to favour stoichiometric faces, and a rerun of most of its cases was still worse than predicting none. The calculated gaps of ZnO and β-Ga₂O₃ are only 2.50 and 4.19 eV, against a measured 3.35 (as quoted in Allen's thesis, University of Canterbury, 2008) and 4.88 (as quoted by Mock et al., Physical Review B 96, 245205, 2017), so hole barriers are probably too low. So these values are this method's, and aren't known to be a real contact's.", "properties": {}}, "notes": ["with one cell, the barrier is that of the arrangement found, and another search could give a different one", "every interface is clean and at 0 K; the search lets the outer 3 to 4 Å of each crystal mix, which for a reactive metal can take up most or all of the contact, as that may be only 11 Å thick", "the search is short and can miss the lowest arrangement, and the barriers have no image lowering or band bending", "the k-mesh is shifted to leave out the zone's centre, so states at a band's very edge aren't sampled; a negative barrier means that the Fermi level lies in the band, and its size is rough", "VASP supplied the band edges' small steps from the k-mesh to the true extrema, and the spin–orbit shift", "in choosing the cells, any more or less O than a stoichiometric face has was priced at whichever end of the semiconductor's range of chemical potentials favours it least"], "caution": "Some of these results are doubtful; see the notes after them.", "electron_barrier_eV": -0.02, "hole_barrier_eV": 2.52, "hse06_band_gap_eV": 2.5, "interface_energy_J_per_m2": 1.5, "interface_energy_with_no_reservoir_J_per_m2": 1.57, "values_are": "means over the cells", "cells_without_a_result": 0, "barrier_standard_error_eV": 0.27, "barrier_standard_error_is": "from the 0.27 eV by which such a contact's cells usually scatter", "chemical_potentials_against_the_elements_eV": {"Zn": -1.64, "O": -1.64, "Mo": -0.11, "Ge": -0.32}, "cells": [{"contact_face": "(100)", "contact_strains_percent": [5.9, -1.5], "area_angstrom2": 50.8, "formula": "Ge14Mo38O48Zn48", "electron_barrier_eV": -0.02, "hole_barrier_eV": 2.52, "interface_energy_J_per_m2": 1.5, "k_mesh": [6, 4, 1], "largest_force_eV_per_angstrom": 0.038, "relaxation_settled": true, "thickest_mixed_layer_angstrom": 0.0, "contact_atoms": 52, "contact_atoms_over_3.6_angstrom_from_the_semiconductors": 38, "structure_from_the_learned_potential": {"lattice_angstrom": [[0.0, 5.226, 0.0], [-9.716, 0.0, 0.0], [4.855, -2.597, 38.943]], "species": ["Mo", "Mo", "Mo", "Ge", "Mo", "Ge", "Mo", "Mo", "Mo", "Ge", "Mo", "Ge", "Mo", "Zn", "O", "O", "Zn", "O", "Zn", "Zn", "O", "O", "Zn", "O", "Zn", "O", "Zn", "Zn", "O", "O", "Zn", "O", "O", "O", "Zn", "Zn", "Zn", "Zn", "O", "Zn", "O", "Zn", "O", "Zn", "O", "Zn", "O", "Zn", "O", "Zn", "O", "Zn", "O", "Zn", "O", "Zn", "O", "Zn", "O", "Zn", "O", "Zn", "O", "Zn", "O", "Zn", "O", "Zn", "O", "Zn", "O", "Zn", "O", "Zn", "O", "Zn", "O", "Zn", "O", "Zn", "O", "Zn", "O", "Zn", "O", "Zn", "Zn", "Zn", "O", "O", "O", "Zn", "O", "O", "Zn", "Zn", "O", "Zn", "O", "Zn", "O", "O", "Zn", "Zn", "O", "Zn", "O", "O", "Zn", "Mo", "Ge", "Mo", "Ge", "Mo", "Mo", "Mo", "Ge", "Mo", "Ge", "Mo", "Mo", "Mo", "Mo", "Mo", "Mo", "Mo", "Ge", "Ge", "Mo", "Mo", "Mo", "Mo", "Mo", "Mo", "Mo", "Mo", "Ge", "Ge", "Mo", "Mo", "Mo", "Mo", "Ge", "Ge", "Mo", "Mo", "Mo", "Mo"], "cartesian_positions_angstrom": [[-4.635, 4.6, -14.658], [-9.422, 1.982, -14.652], [-4.629, 2.023, -14.651], [-7.046, 3.304, -14.632], [-9.465, 4.574, -14.582], [-2.229, 3.352, -14.567], [-2.076, 0.875, -13.252], [-7.008, 0.666, -13.176], [-5.58, 3.306, -12.396], [-4.518, 0.725, -12.398], [-1.064, 3.102, -12.317], [-9.43, 0.72, -12.286], [-8.149, 3.209, -12.25], [-1.625, 0.114, -10.464], [-4.923, 3.221, -10.376], [-1.573, 3.269, -10.344], [-8.063, 0.064, -10.261], [-8.103, 3.249, -10.196], [-4.87, 5.203, -10.141], [-3.242, 2.6, -9.464], [-3.189, 0.617, -9.351], [-0.019, 0.605, -9.301], [-6.471, 2.567, -9.296], [-6.49, 0.597, -9.258], [-0.022, 2.575, -9.274], [-3.244, 3.216, -7.585], [-3.212, 5.2, -7.461], [-0.016, 5.207, -7.43], [-6.471, 3.214, -7.468], [-0.01, 3.228, -7.457], [-6.484, 5.188, -7.364], [-4.832, 0.611, -6.545], [-8.112, 0.62, -6.521], [-1.628, 0.626, -6.527], [-4.825, 2.594, -6.547], [-1.655, 2.604, -6.543], [-8.102, 2.597, -6.515], [-4.854, -0.0, -4.65], [-4.854, 3.243, -4.698], [-1.62, 0.0, -4.646], [-1.624, 3.245, -4.693], [-8.1, 0.0, -4.637], [-8.096, 3.249, -4.674], [-6.478, 2.62, -3.74], [-6.478, 0.64, -3.74], [-3.239, 2.62, -3.74], [-3.239, 0.64, -3.74], [0.0, 2.62, -3.74], [0.0, 0.64, -3.74], [-3.239, 0.008, -1.87], [-3.239, 3.253, -1.87], [0.0, 0.008, -1.87], [0.0, 3.253, -1.87], [-6.478, 0.008, -1.87], [-6.478, 3.253, -1.87], [-4.858, 2.62, -0.935], [-4.858, 0.64, -0.935], [-1.619, 2.62, -0.935], [-1.619, 0.64, -0.935], [-8.097, 2.62, -0.935], [-8.097, 0.64, -0.935], [-1.619, 0.008, 0.935], [-1.619, 3.253, 0.935], [-8.097, 0.008, 0.935], [-8.097, 3.253, 0.935], [-4.858, 0.008, 0.935], [-4.858, 3.253, 0.935], [-3.239, 2.62, 1.87], [-3.239, 0.64, 1.87], [0.0, 2.62, 1.87], [0.0, 0.64, 1.87], [-6.478, 2.62, 1.87], [-6.478, 0.64, 1.87], [0.0, 0.008, 3.74], [0.0, 3.253, 3.74], [-6.478, 0.008, 3.74], [-6.478, 3.253, 3.74], [-3.239, 0.008, 3.74], [-3.239, 3.253, 3.74], [-1.62, 2.615, 4.648], [-1.625, 0.634, 4.692], [-8.1, 2.615, 4.638], [-8.096, 0.638, 4.674], [-4.854, 2.614, 4.651], [-4.855, 0.632, 4.697], [-8.103, 5.216, 6.516], [-4.824, 5.212, 6.547], [-1.655, 5.222, 6.544], [-1.626, 3.244, 6.528], [-8.11, 3.239, 6.521], [-4.829, 3.23, 6.544], [-6.481, 2.584, 7.364], [-0.01, 0.623, 7.457], [-6.47, 0.61, 7.464], [-0.013, 2.602, 7.431], [-3.21, 2.593, 7.462], [-3.243, 0.61, 7.585], [-0.023, 5.2, 9.276], [-6.484, 3.222, 9.256], [-6.467, 5.193, 9.294], [-0.015, 3.228, 9.302], [-3.187, 3.239, 9.351], [-3.24, 5.222, 9.466], [-4.868, 2.602, 10.144], [-8.1, 0.649, 10.193], [-8.058, 2.692, 10.256], [-1.571, 0.663, 10.346], [-4.923, 0.62, 10.376], [-1.622, 2.735, 10.459], [-8.144, 0.619, 12.242], [-9.424, 3.347, 12.287], [-1.056, 0.509, 12.322], [-4.511, 3.348, 12.403], [-5.578, 0.703, 12.398], [-7.002, 3.293, 13.179], [-2.072, 3.501, 13.253], [-2.228, 0.75, 14.569], [-9.466, 1.976, 14.586], [-7.046, 0.709, 14.631], [-4.631, 4.651, 14.655], [-9.421, 4.616, 14.65], [-4.635, 1.999, 14.665], [-7.016, 3.313, 15.724], [-2.165, 3.316, 15.752], [-8.242, 0.698, 17.06], [-3.38, 0.695, 17.049], [-4.594, 3.317, 17.057], [-9.452, 3.294, 17.035], [-5.816, 0.7, 17.066], [-0.962, 0.687, 17.021], [-7.028, 3.313, 18.246], [-2.161, 3.308, 18.249], [-4.595, 2.003, 19.475], [-9.452, 2.003, 19.469], [-4.594, 4.624, 19.478], [-9.452, 4.624, 19.467], [-7.02, 0.7, 19.486], [-2.162, 0.7, 19.463], [-7.022, 3.309, 20.696], [-2.171, 3.314, 20.699], [-8.24, 0.695, 21.897], [-3.386, 0.696, 21.886], [-4.594, 3.29, 21.909], [-9.453, 3.316, 21.891], [-5.821, 0.686, 21.927], [-0.959, 0.7, 21.881], [-7.022, 3.317, 23.19], [-2.156, 3.311, 23.22]]}, "structure_relaxed_in_r2scan": {"lattice_angstrom": [[0.0, 5.226, 0.0], [-9.716, 0.0, 0.0], [4.864, -2.613, 38.886]], "species": ["Mo", "Mo", "Mo", "Ge", "Mo", "Ge", "Mo", "Mo", "Mo", "Ge", "Mo", "Ge", "Mo", "Zn", "O", "O", "Zn", "O", "Zn", "Zn", "O", "O", "Zn", "O", "Zn", "O", "Zn", "Zn", "O", "O", "Zn", "O", "O", "O", "Zn", "Zn", "Zn", "Zn", "O", "Zn", "O", "Zn", "O", "Zn", "O", "Zn", "O", "Zn", "O", "Zn", "O", "Zn", "O", "Zn", "O", "Zn", "O", "Zn", "O", "Zn", "O", "Zn", "O", "Zn", "O", "Zn", "O", "Zn", "O", "Zn", "O", "Zn", "O", "Zn", "O", "Zn", "O", "Zn", "O", "Zn", "O", "Zn", "O", "Zn", "O", "Zn", "Zn", "Zn", "O", "O", "O", "Zn", "O", "O", "Zn", "Zn", "O", "Zn", "O", "Zn", "O", "O", "Zn", "Zn", "O", "Zn", "O", "O", "Zn", "Mo", "Ge", "Mo", "Ge", "Mo", "Mo", "Mo", "Ge", "Mo", "Ge", "Mo", "Mo", "Mo", "Mo", "Mo", "Mo", "Mo", "Ge", "Ge", "Mo", "Mo", "Mo", "Mo", "Mo", "Mo", "Mo", "Mo", "Ge", "Ge", "Mo", "Mo", "Mo", "Mo", "Ge", "Ge", "Mo", "Mo", "Mo", "Mo"], "cartesian_positions_angstrom": [[-4.631, 4.615, -14.61], [-9.451, 2.012, -14.672], [-4.638, 2.074, -14.617], [-7.079, 3.295, -14.564], [-9.466, 4.633, -14.642], [-2.208, 3.332, -14.539], [-2.076, 0.755, -13.27], [-6.978, 0.619, -13.164], [-5.492, 3.366, -12.426], [-4.481, 0.786, -12.387], [-1.007, 3.264, -12.279], [-9.426, 0.761, -12.317], [-8.351, 3.28, -12.242], [-1.668, 0.146, -10.487], [-4.892, 3.28, -10.359], [-1.584, 3.297, -10.312], [-8.072, 0.084, -10.278], [-8.07, 3.288, -10.168], [-4.886, 5.251, -10.152], [-3.24, 2.628, -9.456], [-3.205, 0.653, -9.33], [-0.035, 0.645, -9.327], [-6.444, 2.606, -9.318], [-6.506, 0.641, -9.256], [-0.007, 2.612, -9.299], [-3.24, 3.239, -7.556], [-3.212, 5.221, -7.473], [-0.017, 5.232, -7.473], [-6.463, 3.238, -7.459], [-0.006, 3.253, -7.451], [-6.489, 5.212, -7.392], [-4.838, 0.628, -6.54], [-8.116, 0.636, -6.524], [-1.623, 0.64, -6.524], [-4.826, 2.609, -6.55], [-1.644, 2.618, -6.552], [-8.098, 2.614, -6.532], [-4.855, 0.004, -4.664], [-4.854, 3.247, -4.684], [-1.619, 0.004, -4.662], [-1.624, 3.249, -4.682], [-8.101, 0.004, -4.656], [-8.096, 3.252, -4.669], [-6.478, 2.62, -3.74], [-6.478, 0.64, -3.74], [-3.239, 2.62, -3.74], [-3.239, 0.64, -3.74], [0.0, 2.62, -3.74], [0.0, 0.64, -3.74], [-3.239, 0.008, -1.87], [-3.239, 3.253, -1.87], [0.0, 0.008, -1.87], [0.0, 3.253, -1.87], [-6.478, 0.008, -1.87], [-6.478, 3.253, -1.87], [-4.858, 2.62, -0.935], [-4.858, 0.64, -0.935], [-1.619, 2.62, -0.935], [-1.619, 0.64, -0.935], [-8.097, 2.62, -0.935], [-8.097, 0.64, -0.935], [-1.619, 0.008, 0.935], [-1.619, 3.253, 0.935], [-8.097, 0.008, 0.935], [-8.097, 3.253, 0.935], [-4.858, 0.008, 0.935], [-4.858, 3.253, 0.935], [-3.239, 2.62, 1.87], [-3.239, 0.64, 1.87], [0.0, 2.62, 1.87], [0.0, 0.64, 1.87], [-6.478, 2.62, 1.87], [-6.478, 0.64, 1.87], [0.0, 0.008, 3.74], [0.0, 3.253, 3.74], [-6.478, 0.008, 3.74], [-6.478, 3.253, 3.74], [-3.239, 0.008, 3.74], [-3.239, 3.253, 3.74], [-1.619, 2.617, 4.662], [-1.624, 0.636, 4.683], [-8.101, 2.617, 4.657], [-8.096, 0.639, 4.67], [-4.854, 2.616, 4.664], [-4.854, 0.634, 4.684], [-8.097, 5.227, 6.532], [-4.824, 5.222, 6.55], [-1.642, 5.231, 6.552], [-1.622, 3.253, 6.524], [-8.115, 3.249, 6.524], [-4.837, 3.241, 6.54], [-6.487, 2.599, 7.392], [-0.005, 0.64, 7.452], [-6.462, 0.626, 7.459], [-0.016, 2.619, 7.474], [-3.211, 2.608, 7.474], [-3.239, 0.626, 7.557], [-0.004, 5.225, 9.299], [-6.503, 3.254, 9.257], [-6.442, 5.218, 9.318], [-0.034, 3.258, 9.328], [-3.204, 3.265, 9.33], [-3.237, 5.24, 9.456], [-4.884, 2.638, 10.153], [-8.067, 0.675, 10.168], [-8.071, 2.695, 10.277], [-1.581, 0.684, 10.314], [-4.89, 0.666, 10.36], [-1.666, 2.759, 10.488], [-8.346, 0.668, 12.244], [-9.42, 3.374, 12.318], [-1.003, 0.652, 12.28], [-4.474, 3.396, 12.388], [-5.487, 0.75, 12.426], [-6.972, 3.238, 13.166], [-2.07, 3.367, 13.27], [-2.202, 0.719, 14.541], [-9.46, 2.022, 14.643], [-7.073, 0.684, 14.565], [-4.632, 4.686, 14.618], [-9.445, 4.625, 14.673], [-4.625, 2.002, 14.611], [-7.0, 3.314, 15.679], [-2.165, 3.317, 15.732], [-8.236, 0.701, 17.036], [-3.382, 0.703, 17.035], [-4.579, 3.316, 17.02], [-9.436, 3.308, 17.032], [-5.798, 0.706, 17.024], [-0.948, 0.702, 17.019], [-7.011, 3.311, 18.222], [-2.153, 3.313, 18.239], [-4.581, 2.005, 19.444], [-9.439, 2.006, 19.444], [-4.58, 4.622, 19.444], [-9.438, 4.622, 19.444], [-7.005, 0.7, 19.446], [-2.147, 0.7, 19.442], [-7.011, 3.312, 20.648], [-2.152, 3.31, 20.666], [-8.24, 0.703, 21.853], [-3.378, 0.7, 21.851], [-4.578, 3.307, 21.856], [-9.437, 3.316, 21.868], [-5.806, 0.702, 21.869], [-0.94, 0.705, 21.864], [-7.023, 3.318, 23.155], [-2.142, 3.313, 23.208]]}}], "notes_on_the_results": {"notes": ["at electron barriers under 0.37 eV the Fermi level is inside r²SCAN's own conduction band, whose electrons may hold the barrier up", "the search could add or remove atoms at the chemical potentials given, as if from a reservoir, and the interface energy includes what that gained; had the two crystals been their only source, with pure elements left over, the same cells would give 1.57 J/m², or less if those elements reacted in turn"]}, "run_times": ["structure search with the learned potential PET-MAD (148 atoms): 608 s on 16 vCPUs (Intel Xeon).", "r²SCAN relaxation in our DFT code (148 atoms): 523 s on 16 vCPUs (AMD EPYC).", "r²SCAN single point in our DFT code (148 atoms): 1,889 s on 16 vCPUs (Intel Xeon)."]}